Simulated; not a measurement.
{"step": "Zr(CH3C(CH2)CH3)Cp2Cl* → ZrCp2Cl* + CH3C(CH2)CH3*", "abbreviations": {"Cp": "cyclopentadienyl, C5H5"}, "face": "D0₂₃-ZrAl₃(110)", "about": "Part of a network of reactions for the thermal atomic layer deposition of ZrAl3 on itself. The slab was cut from the crystal at rev-vdW-DF2's lattice (a = 4.007, c = 17.296 Å), and is 8.6 Å thick, with its lowest 57% of atoms held and Al outermost. In rev-vdW-DF2 it had the lowest surface energy of 26 endings of 5 low-index faces that aren't polar, each in its smallest cell, at chemical potentials midway between those of the film's equilibria with its two neighbouring solids. In rev-vdW-DF2's tests of this slab with Cl, CO and an adatom, a finer k-mesh than the energies' moved an energy of adsorption by up to 0.03 eV (1.9%), a wider cell (where the site was the same) by 0.01 eV (0.7%), and more held layers by 0.05 eV (3.6%), where the percentages are of those energies' mean size. The film is taken to be this form of the crystal, though it may grow in another, or be amorphous.", "method": "Plane-wave PAW DFT in our DFT code. rev-vdW-DF2 made the structures and vibrations, from starts that learned potentials proposed, and r²SCAN+rVV10, optB88-vdW and RPBE are single points on those structures. optB88-vdW is close kin to rev-vdW-DF2, so their agreement shows little, and RPBE has no dispersion, so it binds large fragments too weakly. A star marks what is adsorbed. Each fragment is alone in its cell on a clean face, where a film that grows is crowded and rough. Energies are electronic, with no zero-point energy unless they say so. The slab is Al110Zr30, with its lowest 80 atoms held, in a cell of 2.45 nm² by 30 Å, with a dipole correction. Its k-mesh is 2×2 shifted for structures and 2×2 shifted for energies, which are extrapolated from a Gaussian smearing of 0.2 eV. Each energy had a search for lower electronic states. rev-vdW-DF2's also tested for a magnet, and the other methods have spin only where it found one. Wavenumbers are with the slab held still, so by the reduced mass the stretch of a bond to one of its atoms is too low, by up to about half where that atom is much the lighter. Reactants and products are each at their lowest found, and apart, from runs that aren't among those timed here. Atoms count as bonded within 1.22 times the sum of their covalent radii plus 0.1 Å, and hollows of different stacking aren't told apart.", "search": "The learned potential PET-MAD began 32 scans, and refined the lowest, which it also tried at 24 other places. Another learned potential climbed from 32 copies of the lowest tops. DFT tried 3 of the lowest paths, and a lower one may exist. Moves between sites and conformers are taken to be faster than the step. One calculator jumped between all these structures, which is the likely cause of any warning on its trajectory's energy.", "known_errors": ["Against 15 barriers of small molecules on Ru, Rh, Ir and NiAl, derived from measurements (three are those of functionals that match molecular beams, one of them RPBE), the mean absolute error was 0.41 eV (46% of the mean size) in rev-vdW-DF2, 0.50 (55%) in r²SCAN+rVV10, 0.35 (39%) in optB88-vdW and 0.16 (18%) in RPBE. On average rev-vdW-DF2 put the 7 from the gas 0.56 eV (77%) too low, the 5 splittings on the surface 0.29 eV (31%) too low and the 3 recombinations 0.28 eV (22%) too high. In rev-vdW-DF2, 29 differences between them of over 0.2 eV (0.87 on average) were 58% off, and 86% had the right sign. So rev-vdW-DF2 missed our pass mark (0.2 eV and 25%, with differences under 50% off and 85% right in sign). RPBE met it. Trends between faces are barely tested. No measured case had a halogen, a precursor or a large ligand, or was on Mo or a silicide.", "In all 26 whole reactions that were checked against tabulated enthalpies (of metal halides, carbonyls and RuO₄), all four methods put the way from the gaseous precursor to the film too far uphill, by a mean 1.6 to 1.9 eV a molecule (47% to 57% of the mean size). Their spread doesn't show this error, and how it's shared among the steps is unknown.", "A random 162 steps were searched again on PET-MAD alone, about three times as hard and from another seed. In rev-vdW-DF2 its top was over 0.1 eV lower (about 14% of a typical barrier) in 24, and that much higher in 11. Only 10 of the lower ones were converged saddles that lead to the products, and those were at most 0.5 eV lower.", "As a test of the program alone, VASP made r²SCAN+rVV10 single points on the same structures for 1099 steps of smaller fragments without spin. Its barriers differed from our DFT code's by a mean 0.004 eV (0.6% of their mean size), and by at most 0.03."], "outcome": "In DFT a rough band between a minimum of the reactants and one of the products showed no saddle above both, so the top is the highest minimum on it.", "top_above_the_reactants_eV": {"rev-vdW-DF2": 0.18, "r²SCAN+rVV10": 0.23, "optB88-vdW": 0.21, "RPBE": 0.57, "range": "0.39 eV, 131% of their mean size (0.05 eV without RPBE)"}, "reaction_energy_eV": {"rev-vdW-DF2": -0.67, "r²SCAN+rVV10": -0.53, "optB88-vdW": -0.65, "RPBE": -0.65, "range": "0.14 eV, 22% of their mean size (0.14 eV without RPBE)", "signs": "agree"}, "rates": {"about": "By transition-state theory, at kT/h over the highest in free energy of the top and the two sides, with no tunnelling, diffusion or count of equivalent paths. Where two fragments meet, a constant is per site, and is to be multiplied by both coverages. The adsorbate's atoms vibrate harmonically on a rigid slab, with imaginary modes and those under 50 cm⁻¹ raised to that, which understates the entropy of what is loosely bound.", "°C": [200, 300, 400], "forward": {"rev-vdW-DF2_zero_point_change_to_the_top_eV": -0.05, "rev-vdW-DF2_prefactor_over_the_top_at_300_°C_per_s": "3.6e+13", "log10_rate_constant_per_s": {"rev-vdW-DF2": [12.0, 12.4, 12.7], "r²SCAN+rVV10": [11.5, 12.0, 12.3], "optB88-vdW": [11.7, 12.1, 12.4], "RPBE": [7.9, 9.0, 9.8], "range": [4.1, 3.4, 2.9], "range_without_RPBE": [0.5, 0.4, 0.4]}}, "backward": {"rev-vdW-DF2_zero_point_change_to_the_top_eV": 0.01, "rev-vdW-DF2_prefactor_over_the_top_at_300_°C_per_s": "3.4e+12", "log10_rate_constant_per_s": {"rev-vdW-DF2": [3.3, 5.0, 6.1], "r²SCAN+rVV10": [4.3, 5.8, 6.8], "optB88-vdW": [3.1, 4.8, 6.0], "RPBE": [-0.6, 1.8, 3.4], "range": [4.9, 4.0, 3.4], "range_without_RPBE": [1.2, 1.0, 0.8]}}}, "in_rev-vdW-DF2": {"apart": {"Zr(CH3C(CH2)CH3)Cp2Cl*": "C to 1 Al; Cl to 1 Al", "ZrCp2Cl*": "Zr to 1 Al; Cl to 1 Al", "CH3C(CH2)CH3*": "C to 1 Al (×2)"}, "along_the_path": {"before": {"eV_against_the_top_on_the_structures_mesh": 0.0, "parting_Zr1–C2_Å": 2.77, "bonded": "Zr to 2 Al; C to 1 Al (×2); Cl to 2 Al"}, "top": {"eV_against_the_top_on_the_structures_mesh": 0.0, "parting_Zr1–C2_Å": 2.77, "bonded": "Zr to 2 Al; C to 1 Al (×2); Cl to 2 Al"}, "after": {"eV_against_the_top_on_the_structures_mesh": -0.94, "parting_Zr1–C2_Å": 4.56, "bonded": "Zr to 1 Al; C to 1 Al (×2); Cl to 1 Al"}}, "at_the_top": {"bonds_to_the_slab_Å": {"Zr1–Al(s)": [3.3, 3.34], "C2–Al(s)": [2.07], "C5–Al(s)": [2.04], "Cl34–Al(s)": [2.48, 2.74]}, "own_bonds_Å": {"Zr1–C2": 2.77, "Zr1–H3": 2.15, "C2–H3": 1.14, "C2–C5": 1.55, "C5–C6": 1.53, "C5–C10": 1.53, "Zr1–C14": 2.51, "Zr1–C16": 2.52, "C14–C16": 1.42, "Zr1–C18": 2.55, "C16–C18": 1.42, "Zr1–C20": 2.53, "C18–C20": 1.41, "Zr1–C22": 2.5, "C14–C22": 1.42, "C20–C22": 1.43, "Zr1–C24": 2.53, "Zr1–C26": 2.5, "C24–C26": 1.43, "Zr1–C28": 2.5, "C26–C28": 1.42, "Zr1–C30": 2.52, "C28–C30": 1.42, "Zr1–C32": 2.54, "C24–C32": 1.41, "C30–C32": 1.42, "Zr1–Cl34": 2.66}, "bader_charge_e": -1.32, "bader_charges_e": {"Zr1": 1.82, "C2": -0.7, "C5": -0.5, "C6": 0.01, "C10": 0.01, "C14": -0.14, "C16": -0.15, "C18": -0.12, "C20": -0.15, "C22": -0.16, "C24": -0.14, "C26": -0.17, "C28": -0.14, "C30": -0.14, "C32": -0.13, "Cl34": -0.83}, "work_function_eV": {"clean": 4.21, "with_it": 3.47}, "largest_move_of_a_slab_atom_Å": 0.29, "wavenumbers_cm-1": "28 36 43 46 61 66 82 99 113 142 153 163 169 173 188 208 232 262 263 270 274 286 304 322 333 346 395 439 518 585 595 597 598 609 774 788 795 798 800 805 818 827 829 831 832 879 896 901 905 906 936 971 995 998 1010 1012 1035 1047 1048 1050 1055 1059 1122 1123 1141 1187 1242 1245 1255 1321 1336 1355 1357 1359 1363 1365 1414 1420 1420 1424 1431 1432 1436 1439 2503 2848 2881 2935 2948 2952 2975 2976 3107 3113 3121 3141 3143 3146 3149 3154 3163 3171", "structure_Å": "Zr1 0.00 0.00 3.16; C2 -2.29 1.09 2.03; H3 -1.87 1.06 3.09; H4 -2.91 0.18 1.98; C5 -3.26 2.30 2.06; C6 -4.43 1.99 2.99; H7 -4.08 1.86 4.04; H8 -4.96 1.07 2.70; H9 -5.17 2.80 3.00; C10 -2.60 3.60 2.50; H11 -2.25 3.54 3.55; H12 -1.75 3.89 1.87; H13 -3.32 4.44 2.46; C14 -0.76 -1.35 5.13; H15 -0.64 -0.96 6.13; C16 0.16 -2.17 4.42; H17 1.13 -2.49 4.78; C18 -0.43 -2.51 3.18; H19 0.02 -3.11 2.39; C20 -1.69 -1.88 3.09; H21 -2.36 -1.93 2.24; C22 -1.90 -1.15 4.30; H23 -2.79 -0.58 4.56; C24 0.54 2.47 3.27; H25 0.09 3.13 2.52; C26 -0.03 2.09 4.52; H27 -0.97 2.44 4.93; C28 0.88 1.21 5.16; H29 0.77 0.78 6.15; C30 1.99 1.02 4.30; H31 2.86 0.40 4.50; C32 1.78 1.81 3.14; H33 2.43 1.87 2.26; Cl34 2.15 -1.15 2.09; Al(s) -1.24 0.94 0.24; Al(s) 1.00 -0.48 0.00; Al(s) -3.94 2.55 0.15; Al(s) 3.55 -2.02 -0.09"}}, "notes": ["Whatever has over nine atoms other than H is in a wider cell than the rest. Each energy is taken against its own cell's clean slab."], "run_times": ["a search for a fragment's poses with the learned potential PET-MAD (174 atoms): 1,982 s on 16 vCPUs (AMD EPYC).", "a search for a step's saddles with the learned potential PET-MAD (174 atoms): 2,884 s on 16 vCPUs (Intel Xeon).", "rev-vdW-DF2 search for a saddle and its ends in our DFT code, with the learned potential PET-MAD choosing the steps, 2 runs (174 atoms): 1,916 to 5,295 s each on 16 vCPUs (AMD EPYC).", "rev-vdW-DF2 relaxation of a slab in our DFT code (140 atoms): 65 s on 16 vCPUs (AMD EPYC).", "rev-vdW-DF2 single point on a slab in our DFT code, with a search for lower electronic states, 3 runs (140 to 174 atoms): 97 to 773 s each on 16 vCPUs (AMD EPYC, Intel Xeon).", "r²SCAN+rVV10 single point on a slab in our DFT code, with a search for lower electronic states, 2 runs (140 to 174 atoms): 175 to 629 s each on 16 vCPUs (AMD EPYC, Intel Xeon).", "optB88-vdW single point on a slab in our DFT code, with a search for lower electronic states, 2 runs (140 to 174 atoms): 56 to 70 s each on 16 vCPUs (AMD EPYC).", "RPBE single point on a slab in our DFT code, with a search for lower electronic states, 2 runs (140 to 174 atoms): 41 to 91 s each on 16 vCPUs (AMD EPYC, Intel Xeon).", "searches for saddles and their ends with a learned potential, and not DFT (174 atoms): 33 s on one shared H100.", "rev-vdW-DF2 force constants of an adsorbate by finite differences in our DFT code, 6 runs (174 atoms): 1,110 to 3,723 s each on 16 vCPUs (AMD EPYC, Intel Xeon)."]}